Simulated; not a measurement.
{"formula": "Rh6ZnAl5", "space_group": "Cmmm", "property": "Bader charges", "method": {"name": "r²SCAN, with Bader's analysis of the density", "program": "our DFT code", "known_error": "In our tests on over 100 crystals, our DFT code's and VASP's mean charges of an element differed by 0.01 e in the median, and by about 0.3 e at most, in perchlorates, where our DFT code's match a calculation with all the electrons."}, "notes": ["Sites are numbered by element in the order of the structure's list, and are given only where an element's atoms differ by 0.05 e or more.", "A Bader charge is not an oxidation state: in a salt it's usually smaller, and in an alloy it also counts how the atoms share the space.", "Our own script averages the atoms' charges, and gives any maximum of the density on a bond between two like atoms of a non-metal or metalloid to those atoms.", "Electrons between the atoms, as in an electride, count as an atom's unless the density has a maximum there."], "structure": {"cell": {"a": 4.209, "b": 12.629, "c": 5.954}, "sites": [["Rh", "4k", 0, 0, 0.2536], ["Rh", "8n", 0, 0.3319, 0.251], ["Zn", "2b", 0.5, 0, 0], ["Al", "2c", 0.5, 0, 0.5], ["Al", "4i", 0, 0.1652, 0], ["Al", "4j", 0, 0.1669, 0.5]], "relaxed_in": "r²SCAN", "starting_structure": "a calculated one from the Alexandria database"}, "values": {"mean_charges_e": {"Rh": -1.81, "Zn": 0.46, "Al": 2.08}, "charges_of_unlike_sites_e": {"Rh1": -1.72, "Rh2": -1.86, "Al1": 2.08, "Al2": 2.05, "Al3": 2.11}, "mean_basin_volumes_Å3": {"Rh": 20.5, "Zn": 10.3, "Al": 5.0}}, "ground_state": {"method": "r²SCAN", "program": "our DFT code", "energy_above_hull_meV_per_atom": 0, "magnetic_order": "none"}, "run_times": {"this_property": ["Our DFT code, r²SCAN single point with Bader charges (12 atoms, 540 k-points): 36 s on 4 vCPUs (AMD EPYC)."]}}